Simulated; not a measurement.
{"formula": "Ta4V2Si5", "space_group": "Ibam", "property": "relaxed structure and formation energy", "method": {"name": "r²SCAN", "program": "dft", "known_error": "On alloys and other crystals with few anions or none in our tests, it missed measured formation enthalpies by 0.05 eV per atom and volumes by 1.5% on average. Its competing phases and elements may have used any of our builds. Put on one zero, their energies agreed within 0.13 meV per atom in nine of ten, but about one magnetic run in fifty ended in another state."}, "notes": ["A learned potential took the relaxation's first steps, and DFT finished it. No distortion of lower symmetry was looked for, except any that an order of spins or orbitals brings, so the crystal may be unstable against one.", "The values with spin–orbit coupling rest on a further run, with no atom moved. All the others leave it out.", "The hull is built from a list of measured and predicted phases of these elements, in the same method. Most of those were relaxed by a learned potential and then loosely by DFT, which in a few left the potential's cell as it was.", "In our tests the cohesive energies of 22 transition metals missed by 0.4 eV per atom on average, and a compound carries its elements' errors in proportion.", "The states at the Fermi level are averaged over about 0.1 eV.", "A label such as Ta1 counts that element's sites, in the structure's order.", "The formation energy is relative to bcc Ta, bcc V and diamond Si.", "Our list of phases has no other structure of this formula, so none was compared."], "values": {"formation_energy_eV_per_atom": -0.614, "energy_above_hull_meV_per_atom": 12, "cohesive_energy_eV_per_atom": 6.48, "band_gap_eV": 0.0, "states_at_fermi_level_per_eV_per_atom": 0.54, "unenhanced_sommerfeld_coefficient_mJ_per_K2_per_mol_of_atoms": 1.26, "density_g_per_cm3": 10.11, "volume_Å3_per_atom": 14.42, "magnetic_order": "none", "formation_energy_with_spin_orbit_eV_per_atom": -0.616, "band_gap_with_spin_orbit_eV": 0.0, "states_at_fermi_level_with_spin_orbit_per_eV_per_atom": 0.53, "dimensions_of_bonding": 3, "is_polar": false, "nearest_neighbours_Å": {"V–Si": 2.47, "Si–Si": 2.48, "Ta–Si": 2.5}, "neighbours": {"Ta1": "7 Si at 2.68 to 2.86 Å, 5 Ta (2 at 3.01, 2 at 3.04 and 1 at 3.14 Å) and 4 V (2 at 3.10 and 2 at 3.37 Å)", "Ta2": "7 Si at 2.50 to 2.79 Å, 5 Ta (2 at 3.01, 1 at 3.14 and 2 at 3.26 Å) and 2 V at 3.09 Å", "V": "6 Si (2 at 2.47, 2 at 2.52 and 2 at 2.65 Å), 2 V at 2.48 Å and 6 Ta (2 at 3.09, 2 at 3.10 and 2 at 3.37 Å)", "Si1": "2 Si at 2.48 Å and 8 Ta (4 at 2.57 and 4 at 2.80 Å)", "Si2": "2 V at 2.47 Å, 5 Ta at 2.50 to 2.79 Å and 3 Si (1 at 2.56 and 2 at 2.80 Å)", "Si3": "4 V (2 at 2.52 and 2 at 2.65 Å), 5 Ta at 2.53 to 2.86 Å and 2 Si at 2.78 Å"}, "lowest_mixture_of_other_formulas": [{"formula": "Ta4VSi3", "space_group": "I4/mcm", "share_of_atoms": 0.727, "formation_energy_eV_per_atom": -0.688, "structure_is_from": "our own calculations"}, {"formula": "VSi2", "space_group": "P6_222", "share_of_atoms": 0.273, "formation_energy_eV_per_atom": -0.464, "structure_is_from": "the Materials Project"}], "energy_above_that_mixture_meV_per_atom": 12}, "structure": {"cell": {"a": 7.825, "b": 16.351, "c": 4.96}, "sites": [["Ta", "8j", 0.1123, 0.1436, 0], ["Ta", "8j", 0.246, 0.4355, 0], ["V", "8g", 0, 0.3088, 0.25], ["Si", "4a", 0, 0, 0.25], ["Si", "8j", 0.0836, 0.5671, 0], ["Si", "8j", 0.2059, 0.7823, 0]], "relaxed_in": "r²SCAN", "before_relaxation": {"source": "a calculated one from the Alexandria database", "space_group": "Ibam", "cell": {"a": 7.869, "b": 16.442, "c": 4.991}, "sites": [["Ta", "8j", 0.1123, 0.144, 0], ["Ta", "8j", 0.2456, 0.4355, 0], ["V", "8g", 0, 0.3084, 0.25], ["Si", "4a", 0, 0, 0.25], ["Si", "8j", 0.0844, 0.5677, 0], ["Si", "8j", 0.2055, 0.7826, 0]]}}, "notes_on_the_results": {"notes": ["The relaxed crystal is itself among the listed phases, one built by analogy with a form of Nb₄V₂Si₅.", "No lower state came from starting with parallel or opposed spins."]}, "run_times": {"relaxation_and_ground_state": ["The learned potential PET-OMat, first guess at the structure, which DFT may not use (22 atoms): 7 s on 4 vCPUs (Intel Xeon).", "r²SCAN single point, 3 runs (22 atoms): from 14 s (120 k-points, light settings) to 28 s (128 k-points, light settings) on 4 vCPUs (AMD EPYC), summing to 68 s.", "r²SCAN single point, 9 runs: from 12 s (22 atoms, 120 k-points, spin-polarised, light settings) to 48 s (44 atoms, 64 k-points, spin-polarised, light settings) on 16 vCPUs (AMD EPYC), summing to 3.4 min.", "r²SCAN relaxation (22 atoms, 135 k-points, 6 steps): 18 s on 16 vCPUs (AMD EPYC).", "r²SCAN single point with band energies (22 atoms, 135 k-points, bands at 136 k-points): 28 s on 16 vCPUs (AMD EPYC).", "r²SCAN single point with density of states (22 atoms, 72 k-points, 576-point k-mesh for the density of states): 18 s on 16 vCPUs (AMD EPYC).", "r²SCAN+SOC single point with density of states (22 atoms, 72 k-points, 576-point k-mesh for the density of states): 63 s on 16 vCPUs (AMD EPYC).", "Together these used 93 vCPU-minutes."]}}